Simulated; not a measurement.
{"formula": "Ag5IO6", "space_group": "R-3c", "property": "the gap and the moments in a hybrid functional", "method": {"name": "a hybrid functional, starting from the crystal as relaxed in r²SCAN", "program": "dft", "settings": {"hybrid": "PBE0"}, "run_in": "PBE0", "as_run": ["The DFT code calculated the crystal as relaxed in r²SCAN, with no atom moved, in PBE0, which has 25% exact exchange at every range, with the rest of exchange and correlation from PBE."], "in_general": "Bands and any moments are made self-consistent in the hybrid from the ground state's magnetic order, with atoms held and without spin–orbit coupling. The less a crystal screens, the more exact exchange it needs. In our tests against 125 nonmagnetic solids' measured gaps, HSE06 was mostly nearer where PBE0 gave under 5 eV, which averaged 0.5 too wide. PBE0 was nearer above. Beyond 6.5 eV both fell short. The DFT code gives the levels and the moments, and our own scripts find the band edges among them."}, "notes": ["The DFT code calculated the crystal as relaxed in r²SCAN, with no atom moved, in PBE0, which has 25% exact exchange at every range, with the rest of exchange and correlation from PBE."], "structure": {"cell": {"a": 5.9, "c": 32.557}, "sites": [["Ag", "12c", 0, 0, 0.1486], ["Ag", "18e", 0.2962, 0, 0.25], ["I", "6b", 0, 0, 0], ["O", "36f", 0.051, 0.2873, 0.4666]], "relaxed_in": "r²SCAN", "starting_structure": "a measured one from the Crystallography Open Database"}, "values": {"band_gap_by_PBE0_in_eV": 1.8}, "notes_on_the_results": {"notes": ["Band gap (PBE0): 1.80 eV, indirect, from the zone-boundary point k = (0, 0.5, 1) to Γ. The least direct gap is 1.88 eV, at Γ. r²SCAN's own gap is 0.31 eV, and its least direct gap is 0.37 eV. Here k is in the reciprocal axes of the conventional cell."]}, "run_times": {"this_calculation": ["PBE0 single point (24 atoms, 49 k-points): 27 s on 16 vCPUs (AMD EPYC).", "PBE0 single point with band energies (24 atoms, 49 k-points, bands at 4 k-points): 48 s on 16 vCPUs (AMD EPYC).", "Together these used 20 vCPU-minutes."]}}